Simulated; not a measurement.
{"formula": "BaSn3", "space_group": "P6_3/mmc", "property": "electron–phonon coupling and superconductivity", "method": {"name": "Harmonic phonons and their coupling to the electrons by linear response in PBEsol, with spin–orbit coupling, and then the isotropic Eliashberg equations, with an assumed μ* of 0.13, the conventional value (arXiv:cond-mat/9604124), which we take at the phonons' root mean square energy", "program": "dft", "known_error": "In our tests on 11 heavy superconductors it gave 0.4 to 3.4 times the measured transition temperatures, and typically 0.8 times."}, "notes": ["The mesh of phonons stands for a supercell 14 Å wide. The electrons' smearing of 0.4 eV, with which the phonons were calculated, can hide a weak charge-density wave. For the sums over the Fermi surface, the phonons and their coupling were interpolated onto a much denser mesh.", "Our own script gets the gap at 0 K, which is Δ and not 2Δ, from the isotropic transition by Mitrović's fit, the coherence length from that gap, and the penetration depth from λ and the plasma energy, as means over directions for a crystal without defects.", "It's in PBEsol since we don't run r²SCAN's linear response with spin–orbit coupling.", "The remaining notes are on the crystal's structure and ground state.", "r²SCAN puts grey tin, the reference for Sn, about 0.1 eV per atom too far below white tin, the metal (against the real difference in Mehl et al., arXiv:2010.07168). So a metal's formation energy can be about 0.1 eV too high for each Sn atom, as our fit to measured intermetallics also finds, with a wide scatter. That changes its energy above the hull only where elemental Sn is a competing phase."], "caution": "Some of these results are doubtful; see the notes after them.", "structure": {"cell": {"a": 7.424, "c": 5.415}, "sites": [["Ba", "2c", "1/3", "2/3", 0.25], ["Sn", "6h", 0.8617, 0.7234, 0.25]], "relaxed_in": "r²SCAN", "starting_structure": "a measured one from the Crystallography Open Database"}, "values": {"electron_phonon_coupling_lambda": 0.58, "lambda_by_the_element_that_moves": {"Ba": 0.16, "Sn": 0.43}, "three_lowest_branches_share_of_lambda_percent": 28, "most_strongly_coupled_share_of_the_zone_that_gives_half_of_lambda_percent": 36, "superconducting_temperature_K": 1.2, "superconducting_temperature_at_other_mu_star_K": {"0.10": 1.8, "0.16": 0.74}, "superconducting_temperature_anisotropic_K": 1.2, "superconducting_temperature_by_mcmillans_formula_K": 1.4, "superconducting_temperature_by_allen_and_dynes_formula_K": 1.4, "superconducting_gap_meV": 0.18, "gap_spread_percent": 38, "london_penetration_depth_nm": 52, "coherence_length_nm": 590, "sommerfeld_coefficient_with_phonon_enhancement_mJ_per_K2_per_mol_of_formula_units": 5.9, "states_of_both_spins_at_fermi_level_per_eV_per_atom": 0.39, "plasma_energy_eV": 4.8, "root_mean_square_fermi_speed_1e6_m_per_s": 0.83, "coupling_weighted_logarithmic_mean_phonon_energy_meV": 8.0, "coupling_weighted_root_mean_square_phonon_energy_meV": 9.5, "lambda_times_mean_square_phonon_energy_meV2": 52, "phonon_energy_below_which_half_of_lambda_lies_meV": 8.6, "highest_phonon_energy_meV": 17}, "ground_state": {"method": "r²SCAN", "program": "dft", "energy_above_hull_meV_per_atom": 28, "magnetic_order": "none"}, "notes_on_the_results": {"notes": ["The values aren't for the structure given, but for the one to which it relaxes again in PBEsol without spin–orbit coupling, where its volume is 5.8% smaller.", "The anisotropic transition temperature is from equations that let the gap vary over the Fermi surface, and follow the density of states away from the Fermi level. At a quarter of that temperature, the middle 90% of the states at the Fermi level have gaps of 0.14 to 0.21 meV, a spread of 38% of their mean.", "With an eighth of the points on the mesh for the Fermi surface, λ comes out 2% lower, and the transition within 0.1 K. The full mesh's density of states is within 3% of the converged one. The phonons' own mesh wasn't refined. At q = (0, 0, 0.5) and q = (0.5, 0, 0.5) in the reciprocal axes of the cell that is given, where a distortion would double the primitive cell, the phonons are merely interpolated, so an instability there could be missed.", "The remaining notes are on the crystal's structure and ground state.", "Learned potentials relaxed some other structures of this formula and put them higher, and DFT didn't calculate them, so one may still be lower."]}, "run_times": {"this_property": ["PBEsol single point, 2 runs (8 atoms): 7 s (45 k-points) and 11 s (441 k-points) on 4 vCPUs (Intel Xeon).", "PBEsol relaxation (8 atoms, 175 k-points, 6 steps): 20 s on 16 vCPUs (Intel Xeon).", "PBEsol relaxation (8 atoms, 441 k-points, 4 steps): 3 s on one H100 GPU.", "PBEsol+SOC DFPT electron–phonon coupling with its ground state, Boltzmann resistivity and Eliashberg equations (8 atoms, 96 k-points, 12-point q-mesh, 2,592-point fine k- and q-mesh): 15 min on 60 vCPUs (AMD EPYC).", "Together these used 15 vCPU-hours and 3 s of an H100."]}}